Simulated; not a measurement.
{"material": "WRh₃ on Ga₂AsSb(110)", "family": "metallic compounds on III–V and II–VI semiconductors", "design": {"semiconductor": "Ga2AsSb", "face": "(110)", "contact": "WRh3"}, "name": "WRh₃ on Ga₂AsSb(110)", "semiconductor": "Ga2AsSb", "semiconductor_face": "(110)", "contact": "WRh3", "contact_structure": "relaxed from COD 1523678", "contact_space_group": "P6_3/mmc", "spin": "none, so any magnetic order is left out", "terminating_element": null, "segregated_element": null, "method": "Periodic cells of alternating semiconductor and contact, each with two interfaces and its own orientation of the contact, which takes the strain. The learned potential PET-MAD chose each cell's endings and arrangement. Our DFT code then relaxed all but the semiconductor's middle in r²SCAN (with that build's own PAW datasets, at 480 eV). That build's own runs of the bulk crystals set its energies and levels against tables of the crystals' lattices, energies of formation and HSE06 band edges. Those tables and the comparison with measurements were made beforehand, with older builds of our DFT code. A barrier joins r²SCAN's Fermi level to the bulk's HSE06 band edges through the electrostatic potential in that middle, with spin–orbit coupling in the valence edge. It and the interface energy are means of the cell's two interfaces. The interface energy is against the bulk semiconductor and the strained contact, whose strain energy is the learned potential's, at the chemical potentials given, which are in the middle of any range that is left free, and against the pure element for any added atoms. That with no reservoir has each cell at the potentials that favour it least, of those that the two crystals allow with the difference between the two mixed elements held as given. A relaxation has settled once its forces are under 0.12 eV/Å and the next step promises under 0.03 eV, or once they are under 0.35 eV/Å and two steps have gained under 0.03 eV.", "check_against_measurements": {"summary": "This method failed its comparison with measurements on such contacts. Against 47 published barriers of cleanly laid contacts on III–V crystals, nearly all pure metals and two on an antimony-covered face, it was 0.30 eV off (root mean square), and 0.19 eV too low on average. The difference between two contacts on one crystal was 0.22 eV off, which is worse than the 0.17 eV of predicting none, though the difference between two semiconductors under one metal did beat that. These compounds, the ordered alloys and interface energies are unchecked. So these values are this method's, and aren't known to be a real contact's.", "properties": {}}, "notes": ["arsenic's chemical potential is against its layers as r²SCAN relaxed them, which lie much further apart than in grey arsenic", "every interface is clean and at 0 K; the search lets the outer 3 to 4 Å of each crystal mix, which for a reactive metal can take up most or all of the contact, as that may be only 11 Å thick", "the search is short and can miss the lowest arrangement, and the barriers have no image lowering or band bending", "the k-mesh is shifted to leave out the zone's centre, so states at a band's very edge aren't sampled; a negative barrier means that the Fermi level lies in the band, and its size is rough", "VASP supplied the band edges' small steps from the k-mesh to the true extrema, and the spin–orbit shift", "the two mixed elements' chemical potentials differ as the energies of formation of GaAs and GaSb do, or as nearly as the contact allows", "Ga₂AsSb is an ordered crystal, which stands for the alloy with equal parts", "a parent compound's calculated gap is 0.2 to 0.4 eV too narrow, so this crystal's is probably narrower than the real alloy's"], "caution": "Some of these results are doubtful; see the notes after them.", "electron_barrier_eV": 0.36, "hole_barrier_eV": 0.05, "hse06_band_gap_eV": 0.41, "interface_energy_J_per_m2": 0.34, "interface_energy_with_no_reservoir_J_per_m2": 0.63, "values_are": "means over the cells", "cells_without_a_result": 0, "barrier_standard_error_eV": 0.14, "barrier_standard_error_is": "from the 0.14 eV by which such a contact's cells usually scatter", "chemical_potentials_against_the_elements_eV": {"Ga": -0.2, "As": -0.63, "Sb": -0.2, "W": -0.56, "Rh": -0.19}, "cells": [{"contact_face": "(10-10)", "contact_strains_percent": [5.6, -1.6], "area_angstrom2": 98.6, "formula": "As28Ga52Rh67Sb24W16", "electron_barrier_eV": 0.36, "hole_barrier_eV": 0.05, "interface_energy_J_per_m2": 0.34, "depth_of_the_deepest_atom_whose_bonding_differs_from_the_bulks_angstrom": 4.2, "k_mesh": [4, 2, 1], "largest_force_eV_per_angstrom": 0.082, "relaxation_settled": true, "thickest_mixed_layer_angstrom": 2.7, "contact_atoms": 83, "contact_atoms_over_3.6_angstrom_from_the_semiconductors": 34, "structure_from_the_learned_potential": {"lattice_angstrom": [[4.176, 5.905, 0.0], [-12.527, 5.905, 0.0], [-1.209, -0.438, 37.56]], "species": ["W", "W", "W", "Rh", "Rh", "Rh", "Rh", "W", "Rh", "Rh", "Rh", "Rh", "Rh", "Rh", "Rh", "Rh", "Ga", "Rh", "Ga", "As", "Rh", "Rh", "Rh", "Rh", "Ga", "As", "Ga", "Rh", "Rh", "Rh", "Rh", "As", "Rh", "As", "As", "Rh", "Ga", "Sb", "Sb", "Ga", "Sb", "Ga", "Sb", "Ga", "As", "As", "Ga", "Ga", "As", "As", "Ga", "Ga", "Ga", "Ga", "Ga", "Ga", "Sb", "Sb", "Sb", "Sb", "As", "Ga", "As", "Ga", "As", "Ga", "As", "Ga", "Ga", "Sb", "Ga", "Sb", "Ga", "Sb", "Ga", "Sb", "As", "Ga", "As", "Ga", "As", "Ga", "As", "Ga", "Ga", "Sb", "Ga", "Sb", "Ga", "Sb", "Ga", "Sb", "As", "Ga", "As", "Ga", "As", "Ga", "As", "Ga", "Ga", "Sb", "Ga", "Sb", "Ga", "Sb", "Ga", "Sb", "As", "As", "As", "Ga", "Ga", "As", "Ga", "Ga", "Ga", "Sb", "Sb", "Sb", "Sb", "Rh", "Ga", "Rh", "Ga", "Ga", "Ga", "Ga", "Ga", "Ga", "As", "Rh", "Rh", "Rh", "Rh", "Rh", "Rh", "As", "As", "Rh", "Rh", "Rh", "Rh", "Rh", "Rh", "Rh", "Rh", "W", "W", "W", "Rh", "Rh", "Rh", "Rh", "W", "Rh", "Rh", "Rh", "Rh", "W", "W", "W", "W", "Rh", "Rh", "Rh", "Rh", "Rh", "Rh", "Rh", "Rh", "Rh", "Rh", "Rh", "Rh", "Rh", "Rh", "Rh", "Rh", "Rh", "Rh", "Rh", "Rh", "W", "W", "W", "W"], "cartesian_positions_angstrom": [[-10.433, 8.305, -17.298], [-4.215, 5.293, -17.263], [0.936, 6.727, -17.245], [-7.868, 9.002, -17.223], [-6.845, 4.583, -17.199], [-0.572, 1.644, -17.147], [-1.656, 6.013, -17.117], [-5.256, 9.743, -17.149], [-8.694, 6.466, -16.51], [-7.073, 11.576, -16.485], [-3.434, 7.983, -16.454], [-0.824, 8.549, -16.452], [2.824, 5.026, -16.458], [-6.016, 7.058, -16.395], [-2.441, 3.444, -16.38], [0.249, 4.149, -16.363], [1.045, 1.86, -14.952], [-6.582, 9.392, -14.92], [-5.56, 4.518, -14.911], [2.204, 7.005, -14.91], [-9.255, 8.823, -14.898], [-0.152, 6.444, -14.845], [-3.378, 5.716, -14.856], [-8.142, 4.466, -14.671], [-7.699, 7.012, -14.317], [-1.397, 4.328, -14.334], [-4.722, 7.835, -14.228], [-2.113, 8.141, -14.044], [-8.256, 11.593, -14.058], [-3.406, 3.032, -13.713], [0.813, 3.881, -13.505], [-6.094, 10.74, -13.047], [-5.979, 5.92, -12.886], [-9.418, 9.941, -12.787], [-3.088, 9.69, -12.521], [-7.32, 8.479, -12.302], [-3.804, 4.923, -12.077], [0.253, 1.684, -12.124], [-1.845, 6.985, -11.748], [0.339, 5.33, -11.578], [-2.542, 1.819, -11.588], [-7.828, 6.317, -11.189], [-4.98, 7.752, -11.286], [-8.925, 9.014, -10.498], [-7.906, 10.947, -9.487], [-4.199, 4.512, -9.465], [-1.931, 8.864, -9.59], [-11.058, 8.318, -9.662], [-0.068, 4.314, -9.335], [-8.061, 4.618, -9.351], [-2.227, 3.13, -9.327], [-6.081, 9.371, -9.342], [-4.202, 5.832, -7.338], [-0.004, 5.78, -7.306], [-8.355, 11.68, -7.23], [-8.297, 5.883, -7.249], [-2.089, 7.388, -7.38], [-2.091, 1.454, -7.316], [-6.232, 7.512, -7.388], [-10.46, 7.354, -7.276], [-8.351, 4.429, -5.22], [-6.264, 8.96, -5.22], [-4.176, 4.429, -5.22], [-6.264, 3.055, -5.22], [-8.351, 10.334, -5.22], [2.088, 3.055, -5.22], [0.0, 4.429, -5.22], [-2.088, 3.055, -5.22], [-8.351, 5.803, -3.132], [-6.264, 7.381, -3.132], [-4.176, 5.803, -3.132], [-2.088, 7.381, -3.132], [-8.351, 11.708, -3.132], [-10.439, 7.381, -3.132], [0.0, 5.803, -3.132], [-2.088, 1.476, -3.132], [-8.351, 4.429, -1.044], [-6.264, 8.96, -1.044], [-4.176, 4.429, -1.044], [-6.264, 3.055, -1.044], [-8.351, 10.334, -1.044], [2.088, 3.055, -1.044], [0.0, 4.429, -1.044], [-2.088, 3.055, -1.044], [-8.351, 5.803, 1.044], [-6.264, 7.381, 1.044], [-4.176, 5.803, 1.044], [-2.088, 7.381, 1.044], [-8.351, 11.708, 1.044], [-10.439, 7.381, 1.044], [0.0, 5.803, 1.044], [-2.088, 1.476, 1.044], [-8.351, 4.429, 3.132], [-6.264, 8.96, 3.132], [-4.176, 4.429, 3.132], [-6.264, 3.055, 3.132], [-8.351, 10.334, 3.132], [2.088, 3.055, 3.132], [0.0, 4.429, 3.132], [-2.088, 3.055, 3.132], [-8.351, 5.803, 5.22], [-6.264, 7.381, 5.22], [-4.176, 5.803, 5.22], [-2.088, 7.381, 5.22], [-8.351, 11.708, 5.22], [-10.439, 7.381, 5.22], [0.0, 5.803, 5.22], [-2.088, 1.476, 5.22], [-8.404, 4.276, 7.061], [-4.122, 4.65, 7.31], [-8.326, 10.329, 7.26], [-6.158, 3.108, 7.324], [-10.402, 8.917, 7.34], [-0.042, 4.272, 7.408], [-2.234, 2.966, 7.411], [-6.35, 8.741, 7.57], [-7.107, 5.252, 8.87], [-4.051, 7.155, 8.92], [-0.329, 0.449, 9.12], [-9.281, 7.245, 9.233], [0.16, 7.717, 9.269], [-6.533, 7.498, 9.712], [-0.097, 5.012, 9.829], [-2.146, 8.904, 9.884], [-6.584, 9.754, 10.813], [-5.367, 5.016, 11.05], [-2.722, 5.208, 11.174], [-9.204, 9.076, 11.14], [-8.172, 4.015, 11.18], [0.912, 1.988, 11.183], [-2.006, 1.182, 11.406], [-8.35, 11.319, 11.623], [-1.032, 3.54, 11.667], [-4.26, 7.29, 11.524], [-9.744, 6.007, 11.649], [-3.848, 2.965, 11.688], [1.45, 4.621, 11.768], [-7.388, 6.807, 11.976], [-1.908, 7.82, 12.092], [-7.757, 8.918, 13.292], [-6.708, 4.543, 13.315], [-1.482, 5.816, 13.399], [-5.164, 9.616, 13.325], [-4.132, 5.225, 13.394], [-10.383, 8.209, 13.352], [-0.479, 1.522, 13.413], [1.023, 6.754, 13.465], [-11.144, 5.595, 14.041], [0.331, 4.084, 14.092], [-5.873, 7.096, 14.115], [2.934, 4.868, 14.077], [-2.325, 3.358, 14.108], [-3.312, 7.825, 14.123], [-8.6, 6.341, 14.136], [-4.87, 2.725, 14.26], [-0.238, 6.317, 15.766], [-5.435, 4.876, 15.722], [-6.472, 9.301, 15.666], [0.849, 1.904, 15.702], [-1.787, 1.153, 15.669], [-2.816, 5.572, 15.64], [-8.051, 4.125, 15.618], [-9.069, 8.591, 15.611], [-3.593, 3.0, 16.503], [-4.649, 7.428, 16.462], [-9.858, 5.948, 16.453], [1.624, 4.478, 16.445], [-1.005, 3.756, 16.47], [-2.059, 8.193, 16.48], [-7.264, 6.738, 16.429], [-8.301, 11.154, 16.43], [-0.486, 1.551, 18.022], [-1.554, 5.97, 18.056], [-6.755, 4.518, 18.008], [-7.784, 8.948, 17.998], [1.101, 6.687, 18.04], [-4.131, 5.218, 18.051], [-5.16, 9.64, 17.992], [-10.374, 8.167, 17.995], [0.303, 4.125, 18.777], [-4.913, 2.645, 18.789], [-5.963, 7.094, 18.789], [-11.174, 5.588, 18.741], [-2.296, 3.385, 18.919], [-3.348, 7.822, 18.866], [-8.56, 6.352, 18.85], [2.93, 4.877, 18.86]]}, "structure_relaxed_in_r2scan": {"lattice_angstrom": [[4.176, 5.905, 0.0], [-12.527, 5.905, 0.0], [-1.188, -0.448, 37.544]], "species": ["W", "W", "W", "Rh", "Rh", "Rh", "Rh", "W", "Rh", "Rh", "Rh", "Rh", "Rh", "Rh", "Rh", "Rh", "Ga", "Rh", "Ga", "As", "Rh", "Rh", "Rh", "Rh", "Ga", "As", "Ga", "Rh", "Rh", "Rh", "Rh", "As", "Rh", "As", "As", "Rh", "Ga", "Sb", "Sb", "Ga", "Sb", "Ga", "Sb", "Ga", "As", "As", "Ga", "Ga", "As", "As", "Ga", "Ga", "Ga", "Ga", "Ga", "Ga", "Sb", "Sb", "Sb", "Sb", "As", "Ga", "As", "Ga", "As", "Ga", "As", "Ga", "Ga", "Sb", "Ga", "Sb", "Ga", "Sb", "Ga", "Sb", "As", "Ga", "As", "Ga", "As", "Ga", "As", "Ga", "Ga", "Sb", "Ga", "Sb", "Ga", "Sb", "Ga", "Sb", "As", "Ga", "As", "Ga", "As", "Ga", "As", "Ga", "Ga", "Sb", "Ga", "Sb", "Ga", "Sb", "Ga", "Sb", "As", "As", "As", "Ga", "Ga", "As", "Ga", "Ga", "Ga", "Sb", "Sb", "Sb", "Sb", "Rh", "Ga", "Rh", "Ga", "Ga", "Ga", "Ga", "Ga", "Ga", "As", "Rh", "Rh", "Rh", "Rh", "Rh", "Rh", "As", "As", "Rh", "Rh", "Rh", "Rh", "Rh", "Rh", "Rh", "Rh", "W", "W", "W", "Rh", "Rh", "Rh", "Rh", "W", "Rh", "Rh", "Rh", "Rh", "W", "W", "W", "W", "Rh", "Rh", "Rh", "Rh", "Rh", "Rh", "Rh", "Rh", "Rh", "Rh", "Rh", "Rh", "Rh", "Rh", "Rh", "Rh", "Rh", "Rh", "Rh", "Rh", "W", "W", "W", "W"], "cartesian_positions_angstrom": [[-10.446, 8.316, -17.301], [-4.238, 5.318, -17.277], [0.904, 6.748, -17.247], [-7.901, 9.003, -17.229], [-6.873, 4.568, -17.208], [-0.585, 1.639, -17.172], [-1.682, 6.038, -17.118], [-5.278, 9.762, -17.162], [-8.715, 6.475, -16.518], [-7.09, 11.578, -16.503], [-3.467, 7.965, -16.461], [-0.855, 8.553, -16.455], [2.816, 5.03, -16.47], [-6.058, 7.06, -16.438], [-2.457, 3.43, -16.398], [0.217, 4.171, -16.386], [1.026, 1.836, -14.982], [-6.602, 9.38, -14.954], [-5.594, 4.535, -14.934], [2.2, 6.997, -14.948], [-9.265, 8.836, -14.913], [-0.18, 6.458, -14.85], [-3.389, 5.699, -14.88], [-8.165, 4.458, -14.714], [-7.701, 6.996, -14.336], [-1.401, 4.311, -14.366], [-4.745, 7.812, -14.239], [-2.144, 8.139, -14.078], [-8.284, 11.582, -14.086], [-3.424, 3.078, -13.674], [0.825, 3.894, -13.56], [-6.153, 10.68, -13.033], [-5.995, 5.892, -12.867], [-9.419, 9.929, -12.777], [-3.135, 9.671, -12.543], [-7.274, 8.422, -12.3], [-3.795, 4.932, -12.015], [0.287, 1.68, -12.162], [-1.798, 7.012, -11.738], [0.382, 5.338, -11.59], [-2.49, 1.804, -11.603], [-7.818, 6.305, -11.154], [-4.959, 7.712, -11.251], [-8.881, 9.003, -10.52], [-7.893, 10.946, -9.479], [-4.175, 4.492, -9.449], [-1.911, 8.85, -9.581], [-11.022, 8.327, -9.665], [-0.053, 4.315, -9.338], [-8.034, 4.606, -9.326], [-2.203, 3.099, -9.324], [-6.066, 9.383, -9.325], [-4.195, 5.833, -7.324], [0.01, 5.767, -7.3], [-8.35, 11.686, -7.219], [-8.292, 5.89, -7.231], [-2.069, 7.38, -7.376], [-2.086, 1.451, -7.302], [-6.222, 7.516, -7.388], [-10.464, 7.359, -7.272], [-8.351, 4.429, -5.22], [-6.264, 8.96, -5.22], [-4.176, 4.429, -5.22], [-6.264, 3.055, -5.22], [-8.351, 10.334, -5.22], [2.088, 3.055, -5.22], [0.0, 4.429, -5.22], [-2.088, 3.055, -5.22], [-8.351, 5.803, -3.132], [-6.264, 7.381, -3.132], [-4.176, 5.803, -3.132], [-2.088, 7.381, -3.132], [-8.351, 11.708, -3.132], [-10.439, 7.381, -3.132], [0.0, 5.803, -3.132], [-2.088, 1.476, -3.132], [-8.351, 4.429, -1.044], [-6.264, 8.96, -1.044], [-4.176, 4.429, -1.044], [-6.264, 3.055, -1.044], [-8.351, 10.334, -1.044], [2.088, 3.055, -1.044], [0.0, 4.429, -1.044], [-2.088, 3.055, -1.044], [-8.351, 5.803, 1.044], [-6.264, 7.381, 1.044], [-4.176, 5.803, 1.044], [-2.088, 7.381, 1.044], [-8.351, 11.708, 1.044], [-10.439, 7.381, 1.044], [0.0, 5.803, 1.044], [-2.088, 1.476, 1.044], [-8.351, 4.429, 3.132], [-6.264, 8.96, 3.132], [-4.176, 4.429, 3.132], [-6.264, 3.055, 3.132], [-8.351, 10.334, 3.132], [2.088, 3.055, 3.132], [0.0, 4.429, 3.132], [-2.088, 3.055, 3.132], [-8.351, 5.803, 5.22], [-6.264, 7.381, 5.22], [-4.176, 5.803, 5.22], [-2.088, 7.381, 5.22], [-8.351, 11.708, 5.22], [-10.439, 7.381, 5.22], [0.0, 5.803, 5.22], [-2.088, 1.476, 5.22], [-8.373, 4.25, 7.044], [-4.108, 4.656, 7.296], [-8.322, 10.324, 7.264], [-6.124, 3.099, 7.324], [-10.417, 8.923, 7.348], [-0.068, 4.262, 7.429], [-2.262, 2.986, 7.388], [-6.328, 8.713, 7.592], [-7.162, 5.214, 8.912], [-4.055, 7.169, 8.927], [-0.294, 0.418, 9.127], [-9.255, 7.228, 9.206], [0.189, 7.7, 9.274], [-6.54, 7.472, 9.763], [-0.114, 5.016, 9.847], [-2.113, 8.913, 9.882], [-6.605, 9.728, 10.856], [-5.383, 5.035, 11.053], [-2.741, 5.208, 11.208], [-9.192, 9.036, 11.137], [-8.177, 3.983, 11.178], [0.897, 1.97, 11.204], [-1.987, 1.15, 11.434], [-8.378, 11.289, 11.675], [-1.04, 3.53, 11.667], [-4.307, 7.308, 11.56], [-9.786, 5.985, 11.62], [-3.819, 2.924, 11.697], [1.475, 4.591, 11.762], [-7.458, 6.745, 11.99], [-1.918, 7.821, 12.081], [-7.755, 8.879, 13.295], [-6.71, 4.544, 13.301], [-1.49, 5.823, 13.397], [-5.164, 9.607, 13.31], [-4.123, 5.188, 13.378], [-10.386, 8.222, 13.349], [-0.501, 1.52, 13.434], [1.04, 6.728, 13.475], [-11.154, 5.595, 14.036], [0.32, 4.088, 14.072], [-5.84, 7.089, 14.128], [2.929, 4.826, 14.087], [-2.323, 3.362, 14.116], [-3.306, 7.831, 14.123], [-8.611, 6.335, 14.135], [-4.854, 2.678, 14.258], [-0.244, 6.302, 15.758], [-5.443, 4.857, 15.694], [-6.48, 9.313, 15.658], [0.85, 1.897, 15.694], [-1.796, 1.149, 15.66], [-2.823, 5.567, 15.624], [-8.062, 4.122, 15.598], [-9.07, 8.567, 15.607], [-3.602, 2.986, 16.487], [-4.651, 7.424, 16.423], [-9.854, 5.938, 16.439], [1.626, 4.466, 16.439], [-1.003, 3.747, 16.457], [-2.054, 8.196, 16.471], [-7.255, 6.732, 16.416], [-8.307, 11.162, 16.421], [-0.484, 1.551, 18.011], [-1.542, 5.971, 18.057], [-6.749, 4.516, 18.003], [-7.784, 8.938, 17.987], [1.094, 6.673, 18.04], [-4.129, 5.21, 18.043], [-5.154, 9.625, 17.975], [-10.38, 8.157, 17.992], [0.294, 4.111, 18.762], [-4.909, 2.649, 18.78], [-5.954, 7.085, 18.752], [-11.172, 5.578, 18.722], [-2.297, 3.385, 18.897], [-3.348, 7.827, 18.856], [-8.566, 6.333, 18.835], [2.933, 4.872, 18.84]]}}], "notes_on_the_results": {"notes": ["in its cell the two crystals have mixed, so the interface isn't abrupt: the barrier there is that of the mixed layer found, and not of the contact's own crystal and face, and the interface energy includes the heat of that reaction, as far as this thin cell and short search let it go", "the search could add or remove atoms at the chemical potentials given, as if from a reservoir, and the interface energy includes what that gained; had the two crystals been their only source, with pure elements left over or the alloy's proportions shifted, the same cells would give 0.63 J/m², or less if those elements reacted in turn"]}, "run_times": ["structure search with the learned potential PET-MAD, 2 runs (187 to 199 atoms): 1,196 to 1,397 s each on 16 vCPUs (AMD EPYC).", "r²SCAN relaxation of a contact's cell in our DFT code (187 atoms): 145 s on 32 vCPUs (AMD EPYC).", "r²SCAN single point of a contact's cell in our DFT code (187 atoms): 100 s on 32 vCPUs (AMD EPYC).", "r²SCAN single point of the bulk semiconductor in our DFT code (4 atoms): 6 s on 16 vCPUs (Intel Xeon).", "r²SCAN single points of the bulk references in our DFT code, 7 runs (1 to 8 atoms): 4 to 17 s each on 8 vCPUs (AMD EPYC, Intel Xeon)."]}